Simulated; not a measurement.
{"formula": "Tl2SnS3", "space_group": "Cmcm", "property": "relaxed structure and ground state", "method": {"name": "PBEsol", "program": "dft", "in_general": "The crystal is relaxed with density functional theory in a plane-wave PAW code, using PBEsol, a GGA functional, with spin. DFT starts from a learned potential's guess (PET-MAD or PET-OMat) where that lies near the starting structure, and from the starting structure too where the guess goes far. A few collinear magnetic orders are tried wherever a moment survives, and the relaxation keeps the starting symmetry unless such an order lowers it. All this is at 0 K, for perfectly ordered crystals, without zero-point energy, spin–orbit coupling, a Hubbard U or long-range dispersion forces.", "caveats": ["Spin–orbit coupling, which is left out, may narrow or close this gap. In our tests on 202 insulators with thallium, pooled over methods from PBE and r²SCAN to hybrids and G₀W₀, it took 0.15 eV off the gap in the median, and up to 1.0."]}, "structure": {"cell": {"a": 3.835, "b": 22.839, "c": 7.306}, "sites": [["Tl", "4c", 0, 0.0098, 0.25], ["Tl", "4c", 0, 0.8408, 0.25], ["Sn", "4c", 0, 0.651, 0.25], ["S", "4c", 0, 0.2187, 0.25], ["S", "8f", 0, 0.4127, 0.0078]], "relaxed_in": "PBEsol", "starting_structure": "a measured one from the Crystallography Open Database", "before_relaxation": {"space_group": "C2/m", "cell": {"a": 23.052, "b": 3.837, "c": 7.386, "beta": 94.04}, "sites": [["Tl", "4i", 0.0059, 0, 0.2525], ["Tl", "4i", 0.1636, 0, 0.7875], ["Sn", "4i", 0.3509, 0, 0.7188], ["S", "4i", 0.2141, 0, 0.288], ["S", "4i", 0.4106, 0, 0.472], ["S", "4i", 0.413, 0, 0.9884]]}}, "values": {"volume_Å3_per_atom": 26.66, "density_g_per_cm3": 6.47, "formation_energy_eV_per_atom": -0.374, "band_gap_eV": 0.54, "least_direct_gap_eV": 0.59, "magnetic_order": "none"}, "measured": ["The calculation began from the structure of COD 1540278 (Monatshefte für Chemie 115, 1133, 1984)."], "notes_on_the_results": {"notes": ["Relaxed Tl₂SnS₃: space group Cmcm, 12 atoms in the primitive cell, 26.66 Å³ per atom, 6.47 g/cm³", "The crystal began in space group C2/m with 12 atoms in the primitive cell, and ended within 0.03 Å of this higher symmetry.", "Neighbours: Tl1 has 8 S (4 at 3.22 and 4 at 3.42 Å) and 2 Tl at 3.68 Å [TlS₈ cube]. Tl2 has 6 S (4 at 3.08 and 2 at 3.38 Å) [distorted TlS₆ trigonal prism; 2 more S at 3.90 Å]. Sn has 4 S (2 at 2.38 and 2 at 2.46 Å) [SnS₄ tetrahedron, angles 102 to 113°]. S1 has 2 Sn at 2.46 Å (102° apart) and 2 Tl at 3.38 Å. S2 has 1 Sn at 2.38 Å and 6 Tl (2 at 3.08, 2 at 3.22 and 2 at 3.42 Å). The shortest Tl–Sn distance is 3.75 Å and Sn–Sn 3.83 Å.", "Formation energy: −0.374 eV per atom, from hcp Tl (space group P6_3/mmc), white Sn (space group I4_1/amd; PBEsol puts this form 26 meV per atom lower than grey Sn) and orthorhombic S₈ (space group Fddd).", "Magnetism: no moments survive from a start with parallel spins.", "Band gap (PBEsol): 0.54 eV, indirect, from Γ to the zone-boundary point k = (0.5, 0.5, 0). The least direct gap is 0.59 eV, at Γ. Spin–orbit coupling, which is left out, may narrow or close this gap. In our tests on 202 insulators with thallium, pooled over methods from PBE and r²SCAN to hybrids and G₀W₀, it took 0.15 eV off the gap in the median, and up to 1.0. Here k is in the reciprocal axes of the conventional cell."]}, "run_times": {"this_calculation": ["PBEsol single point (12 atoms, 36 k-points, spin-polarised): 7 s on 4 vCPUs (AMD EPYC).", "PBEsol relaxation, 3 runs (12 atoms): from 8 s (120 k-points, 2 steps) to 27 s (60 k-points, 13 steps) on 16 vCPUs (Intel Xeon), summing to 45 s.", "PBEsol single point with band energies (12 atoms, 80 k-points, bands at 132 k-points): 9 s on 16 vCPUs (Intel Xeon).", "PBEsol single point with band energies (12 atoms, 80 k-points, bands at 29 k-points): 7 s on 4 vCPUs (AMD EPYC).", "Together these used 15 vCPU-minutes."]}}